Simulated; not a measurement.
{"formula": "RbMg2Zn2P3", "space_group": "R-3m", "property": "band gap", "method": {"name": "HSE06, without phonons or spin–orbit coupling, but for the values that name the coupling", "program": "dft", "known_error": "In our tests on 27 semiconductors to which it gave under 1 eV, HSE06 missed the measured gap by 0.2 eV on average."}, "values": {"band_gap_eV": 0.91, "gap_type": "direct", "valence_top_at": "Γ", "conduction_bottom_at": "Γ", "least_direct_gap_eV": 0.91, "band_gap_with_spin_orbit_eV": 0.89}, "structure": {"cell": {"a": 4.232, "c": 34.686}, "sites": [["Rb", "3a", 0, 0, 0], ["Mg", "6c", 0, 0, 0.4208], ["Zn", "6c", 0, 0, 0.1954], ["P", "3b", 0, 0, 0.5], ["P", "6c", 0, 0, 0.2624]], "relaxed_in": "r²SCAN", "starting_structure": "a calculated one, made by putting other elements into a structure from the Materials Project or the Crystallography Open Database and relaxing it with the learned potential PET-OMat"}, "ground_state": {"method": "r²SCAN", "program": "dft", "energy_above_hull_meV_per_atom": 55, "band_gap_eV": 0.56, "magnetic_order": "none"}, "notes_on_the_results": {"notes": ["The gap with spin–orbit coupling is HSE06's, less the 0.02 eV that the coupling takes from the gap in r²SCAN on this structure."]}, "run_times": {"this_property": ["HSE06 single point with band energies (8 atoms, 100 k-points, bands at 2 k-points): 12 s on 16 vCPUs (AMD EPYC).", "r²SCAN+SOC single point with band energies (8 atoms, 100 k-points, with a search for the band edges over many further k-points): 13 s on 16 vCPUs (Intel Xeon).", "Together these used 6.7 vCPU-minutes.", "Of these, the runs added for a study of the band edges with spin–orbit coupling (methods run: r²SCAN+SOC) used 3.5 vCPU-minutes.", "A calculation may also rest on runs that weren't added for it."]}}